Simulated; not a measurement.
{"formula": "NiAuZn2", "space_group": "P4/mmm", "property": "optical response and colour of a metal", "method": {"name": "r²SCAN", "program": "dft", "known_error": "In our tests on 21 metals, its reflectance near 633 nm missed the measured one by 4 percentage points in the median, but by 19 to 28 in copper, TiN and AuAl₂, and in an earlier test by 38 in VN."}, "notes": ["The spectrum is that of independent particles, without local fields or spin–orbit coupling. The free electrons' damping isn't calculated, but taken as 0.1 eV. The transitions between bands are smeared by 0.1 eV, and their lifetimes, which would smooth peaks and dips, are left out.", "A reflectance is a flat surface's at normal incidence, and the colour is that of its mirror reflection in daylight. They and ε are means over polarisations. The film is free-standing and has that mean ε, and the sunlight is AM1.5G. The sphere is far smaller than the wavelength, and a value for a range is a mean over photon energy. The dip is the lowest clear local minimum from 390 to 750 nm, and its place is only rough.", "r²SCAN puts the filled d bands of Au too high, so any transitions from them begin too low, in a true metal by some tenths of an eV.", "The lowest plasmon is taken as the first energy at which ε₁ rises through zero with an ε₂ under 2, or under 5 if that zero is sharp. The strongest peak of energy loss can lie far higher. Over 8 eV ε₁ often grazes zero, so the plasmon can be many eV wide, and another zero could have counted. Its energy hasn't been tested against measurement."], "values": {"unscreened_plasma_energy_of_free_electrons_eV": 7.41, "least_unscreened_plasma_energy_over_polarisations_eV": 7.35, "polarisation_of_plasmon_and_onset": "none, as they are those of the mean ε", "lowest_plasmon_eV": 12.64, "interband_onset_eV": null, "reflectance_percent": {"450 nm": 42, "550 nm": 49, "633 nm": 65, "650 nm": 68}, "permittivity_at_633_nm": {"ε1": -7.8, "ε2": 8.0}, "dip_in_reflectance": {"wavelength_nm": 480, "reflectance_percent": 38}, "interband_ε2": {"0.5 eV": 54, "0.75 eV": 15, "1 eV": 7.6, "1.25 eV": 7.5, "1.5 eV": 9.2, "2 eV": 7.3, "3 eV": 14, "5 eV": 6.9}, "plasmonic_quality_−ε1/ε2_at_633_nm": 0.98, "colour_CIELAB": {"L*": 76, "a*": 10, "b*": 9, "C*": 14}, "sunlight_absorbed_by_an_opaque_piece_percent": 29, "daylight_through_a_10_nm_film_percent": 45, "width_of_hyperbolic_range_eV": 0.0, "absorption_of_a_small_sphere_in_water_um2_per_um3": {"400 to 700 nm": 23, "700 to 1350 nm": 3.6}, "mean_interband_ε2_from_800_to_2500_nm": 14}, "structure": {"cell": {"a": 2.979, "c": 6.12}, "sites": [["Ni", "1a", 0, 0, 0], ["Au", "1b", 0, 0, 0.5], ["Zn", "2h", 0.5, 0.5, 0.2171]], "relaxed_in": "r²SCAN", "starting_structure": "a calculated one from the Alexandria database"}, "ground_state": {"method": "r²SCAN", "program": "dft", "energy_above_hull_meV_per_atom": 29, "magnetic_order": "none"}, "notes_on_the_results": {"notes": ["The free electrons' plasma energy is 7.41 eV (7.4 across c and 7.5 along c). The mean ε₁ first rises through zero at 2.49 eV, but with an ε₂ of 8.0 that is too damped to count as a plasmon. The lowest zero that is sharp, or has little loss, is the plasmon at 12.64 eV.", "Up to 8 eV, the mean ε₂ of the transitions between bands has local peaks of 9.2 at 1.5 eV and 14 at 3.0 eV. It is already over 1 at 0.3 eV, the lowest energy that is looked at, so no onset is given. A clear window, in which it stays under 1 just above the plasmon, is looked for only where the plasmon lies under 5 eV.", "At 633 nm, depending on the polarisation, it reflects 66% across c and 61% along c, a contrast of 5 points.", "Between 0.5 and 5 eV, a small sphere of it in water absorbs with its most prominent peak at 2.34 eV, where its cross-section for each volume is 30 μm² per μm³ and ε is −3.3 + 8.1i for the polarisation that absorbs most. By 5 eV that cross-section has risen further, to 69. The sphere's plasmon needs ε₁ near −3.5 and a small ε₂.", "From 2.34 eV to 2.58 eV, ε₁ is negative for one polarisation and positive for another, and that is the widest of several such stretches. But to count as hyperbolic it has to be larger in size than ε₂ in both, and no such range is 0.05 eV wide. Within that stretch it comes nearest at 2.45 eV, where ε is −2.0 + 7.9i across c and 1.9 + 8.0i along c.", "The remaining notes are on the crystal's structure and ground state.", "The crystal's relaxation began in space group Pmmm with 4 atoms in the primitive cell, and ended within 0.03 Å of the higher symmetry of space group P4/mmm."]}, "run_times": {"this_property": ["r²SCAN single point with independent-particle optics (4 atoms, 1,000 k-points, 55 bands, k·p interpolation between the k-points): 51 s on 4 vCPUs (AMD EPYC)."]}}